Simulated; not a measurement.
{"formula": "RbMg4Mn6O15", "space_group": "Im-3m", "property": "band gap", "method": {"name": "HSE06, without phonons or spin–orbit coupling", "program": "dft", "known_error": "In our tests HSE06 and r²SCAN disagreed on which magnets are half-metals, as on Co₂MnSi and Co₂FeSi, and we have no test of one spin's gap against measurement."}, "notes": ["Those differ slightly, which adds to the error of any difference between the runs, and can by itself fail a check.", "HSE06 exaggerates a metal's splitting of the spins, and can make a half-metal of one that really has no such gap, or no moments.", "The calculation keeps the crystal's symmetry, so it could miss a gap that needs orbitals or charges to order, or atoms to pair.", "The remaining notes are on the crystal's structure and ground state.", "r²SCAN+U can choose the wrong magnetic order, or give one to a crystal that really has none."], "caution": "The crystal's structure or ground state is in some doubt; see the notes after the results.", "structure": {"cell": {"a": 8.29}, "sites": [["Rb", "2a", 0, 0, 0], ["Mg", "8c", 0.25, 0.25, 0.25], ["Mn", "12d", 0.25, 0, 0.5], ["O", "6b", 0, 0.5, 0.5], ["O", "24h", 0, 0.2697, 0.2697]], "relaxed_in": "r²SCAN+U (U = 1.7 eV on Mn)", "starting_structure": "a calculated one from the Materials Cloud three-dimensional crystals database, as copied in the data set Massive Atomic Diversity"}, "values": {"band_gap_eV": 0.0, "gap_of_one_spin_eV": 5.28, "sizes_of_the_largest_moments_within_atomic_spheres_μB": {"Mn": 3.09}}, "ground_state": {"method": "r²SCAN+U", "program": "dft", "energy_above_hull_meV_per_atom": 0, "band_gap_eV": 0.0, "magnetic_order": "ferromagnetic"}, "notes_on_the_results": {"notes": ["The bands touch, cross or nearly do, so any gap is under 0.05 eV.", "The band edges aren't followed once the gap has closed, so how far the bands overlap or have crossed is unknown.", "It is a half-metal in HSE06: the minority spin has a gap of 5.28 eV, with the Fermi level about 2.8 eV above the gap's lower edge.", "In r²SCAN+U it is a half-metal too.", "The remaining notes are on the crystal's structure and ground state.", "The crystal comes out as a metal with its U, which suits insulators: a U favours moments, and an order of charges or orbitals that would open a gap can be missed."]}, "run_times": {"this_property": ["HSE06 single point with band energies (26 atoms, 4×4×4 k-mesh, bands at 7 k-points, spin-polarised): 2.3 min on 16 vCPUs (AMD EPYC).", "PBEsol+U single point, 2 runs (26 atoms, 2×2×2 k-mesh, spin-polarised): 8 to 9 s each on 4 vCPUs (AMD EPYC).", "PBEsol+U search for the lowest filling of the orbitals (26 atoms, 2×2×2 k-mesh, spin-polarised, light settings): 7 s on 4 vCPUs (AMD EPYC).", "HSE06 single point with band energies (26 atoms, 4×4×4 k-mesh, bands at 7 k-points, spin-polarised): 4.8 min on 32 vCPUs (AMD EPYC).", "Together these used 3.2 vCPU-hours."]}}